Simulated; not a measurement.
{"formula": "Na2MgGeO4", "space_group": "Pc", "property": "spin–orbit splittings at the band edges", "method": {"name": "r²SCAN with spin–orbit coupling", "program": "dft", "known_error": "In our tests on 11 semiconductors with no atom heavier than tellurium, r²SCAN's split-off energies were typically 5% under the measured ones (in Carrier and Wei, arXiv:cond-mat/0403409), while its gaps are usually too narrow, and its spin splittings have had only one test against measurement (Sakano et al., arXiv:1205.3005)."}, "notes": ["The bands, and so the gap, were made self-consistent with spin–orbit coupling, with no atom moved.", "Coordinates of k are in the reciprocal axes of the conventional cell.", "The remaining notes are on the crystal's structure and ground state.", "The gap in r²SCAN is typically 20 to 30% too narrow, by our tests."], "values": {"r²SCAN_gap_without_the_coupling_eV": 4.04, "r²SCAN_gap_with_the_coupling_eV": 4.04, "valence_top_at": "zone-boundary point k = (0.5, 0, 0)", "conduction_bottom_at": "Γ", "valence_spin_splitting_meV": 0, "valence_spin_splitting_coefficient_α_eV_Å": "under 0.05", "conduction_spin_splitting_meV": 0, "conduction_spin_splitting_coefficient_α_eV_Å": "under 0.05"}, "structure": {"cell": {"a": 5.33, "b": 5.625, "c": 8.89, "beta": 126.78}, "sites": [["Na", "2a", 0, 0.1731, 0], ["Na", "2a", 0.2534, 0.3204, 0.7554], ["Mg", "2a", 0.7367, 0.3165, 0.2499], ["Ge", "2a", 0.4853, 0.1833, 0.5027], ["O", "2a", 0.1305, 0.2072, 0.4749], ["O", "2a", 0.4243, 0.2938, 0.2982], ["O", "2a", 0.5942, 0.1187, 0.031], ["O", "2a", 0.7715, 0.3477, 0.704]], "relaxed_in": "r²SCAN", "starting_structure": "a calculated one from the Materials Cloud three-dimensional crystals database, as copied in the data set Massive Atomic Diversity"}, "ground_state": {"method": "r²SCAN", "program": "dft", "energy_above_hull_meV_per_atom": 0, "magnetic_order": "none"}, "notes_on_the_results": {"notes": ["Without the coupling, neither edge is a threefold level that lies clear of the other bands, so no split-off energy is given.", "Spins at the valence edge: the band's two branches lie within 1 meV of each other. Near the zone-boundary point k = (0.5, 0, 0) they have no splitting that is linear in k, or one with a coefficient under 0.05 eV Å. The fit gives about 0.008, which is too small to be resolved here.", "Spins at the conduction edge: the band's two branches lie within 1 meV of each other. Near Γ they have no splitting that is linear in k, or one with a coefficient under 0.05 eV Å."]}, "run_times": {"this_property": ["r²SCAN+SOC single point with band energies (16 atoms, 48 k-points, with a search for the band edges over many further k-points): 42 s on 16 vCPUs (AMD EPYC)."]}}